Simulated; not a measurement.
{"material": "SrHf₀.₅Ti₀.₅O₃/KSbO₃ on SrTiO₃(001)", "family": "junctions of perovskite oxides", "design": {"substrate": "SrTiO3", "face": "001", "first": "SrHf0.5Ti0.5O3", "second": "KSbO3"}, "junction": "SrHf₀.₅Ti₀.₅O₃/KSbO₃ on SrTiO₃(001)", "structure": "perovskite", "substrate": "SrTiO₃", "face": "(001)", "method": {"program": "dft", "version": "0.2.0 for most permittivities and relaxations of superlattices", "settings": "PAW at 520 eV. Each layer is relaxed in r²SCAN as a strained bulk crystal. Its band edges are those of a dielectric-dependent hybrid, which is PBE0 with its share of exact exchange set once to the inverse of the layer's electronic permittivity in r²SCAN. r²SCAN adds the shifts from a finer k-mesh and from spin–orbit coupling. The potentials at the atoms of an r²SCAN superlattice line up the two layers, whose middles are held while the interfaces relax, and the barriers are the mean of its two interfaces'."}, "check_against_measurements": {"summary": "The barrier for holes was compared with five measured junctions (Schafranek et al., 2011; Treske et al., 2015; Baniecki et al., 2017; Kim et al., 2019; Hoffmann et al., 2026), which are too few for a verdict. Two of the five are photoemission values that their authors think 0.3 and 0.4 eV too small, and two more junctions were left out since laboratories disagree. Its mean error was 0.58 eV in a value, more than the measured values' mean size of 0.34 eV, and 0.43 eV in a change between two junctions, which beats predicting no change (0.73 eV) only through one of the five. Two barriers calculated as 1.1 eV were measured as 0.16 and 0.30 eV, and one calculated as −0.54 eV as 0.15 eV. HSE06, which hadn't been chosen beforehand, did better on the same five, with 0.37 eV in a value and 0.16 eV in a change. The barrier for electrons did worse than predicting no change, with a mean error of 1.2 eV on six junctions, whose values were derived from valence offsets and gaps, or from tunnelling fits that their authors call underestimates (Kim et al., 2017 and 2019; Cho et al., 2021). Alloys and the gaps are unchecked.", "properties": {"barrier for holes": {"bar": "missed, with too few cases, an error in a change of 0.43 eV, against a bar of 0.35 and 0.73 for predicting no change, and an error in a value of 0.58 eV, against a bar of 0.17", "least_change_taken_as_resolved": "0.75 eV"}}, "failed": {"barrier for electrons": "an error in a change of 0.83 eV, against a bar of 0.13 and 0.27 for predicting no change"}}, "warnings": "An alloy is one small ordered cell, the interfaces are undoped, and the atoms don't vibrate. Whether a layer could be grown, or would relax its strain, separate or take another structure, is untested. Each bulk layer keeps a centre of inversion, so a ferroelectric is calculated unpolarised. The superlattice's free planes can polarise. In five junctions with a titanate, barring their moves in the plane changed the r²SCAN line-up by up to 0.05 eV. Relaxed in the DFT code's r²SCAN, eleven alloys' lattice constants lay from 0.1% below to 0.8% above the interpolated ones, so an alloy's strains can be out by that much. Two B cations in equal amounts are in rock-salt order, whose gap may be far from a random alloy's. The layers share an AO plane at one interface and a BO₂ plane at the other, and the barriers are the mean of the two. Those planes leave no charge even where the cations' valences differ, so any electron gas is left out.", "definitions": "The barrier for electrons is the second layer's conduction edge less the first's, and that for holes is the first's valence edge less the second's. Of the four methods, the last is the result, and the only one that the check against measurements speaks of. The substrate only sets the lattice in the plane. Strain is positive under tension, against a lattice that in an alloy is interpolated linearly between calculated ones.", "barriers_from_the_first_layer_into_the_second_eV": {"r²SCAN": {"electrons": -3.17, "holes": 0.137}, "HSE06": {"electrons": -3.723, "holes": 0.31}, "dielectric-dependent hybrid": {"electrons": -3.711, "holes": 0.315}, "that hybrid with spin–orbit coupling": {"electrons": -3.68, "holes": 0.308}}, "calculated_alignment": "staggered (type II)", "layers": [{"material": "SrHf₀.₅Ti₀.₅O₃", "is_an_ordered_model_of_an_alloy": true, "strains_along_the_cell_vectors_in_the_plane_percent": [-2.26, -2.26], "principal_strains_in_the_plane_percent": [-2.26, -2.26], "strain_along_the_growth_percent": 2.23, "mean_bonds_A": {"Hf–O": 2.059, "Ti–O": 1.955}, "mean_B_O_B_angles_degrees": {"in the plane": 158.2, "across the plane": 179.8}, "electronic_permittivity_r2scan": 4.76, "share_of_exact_exchange": 0.21, "orbitals_of_the_edges_r2scan": {"valence": {"O 2p": 0.994}, "conduction": {"O 2p": 0.043, "Hf 5d": 0.229, "Ti 3d": 0.727}}, "gap_eV": {"r²SCAN": 3.325, "HSE06": 4.459, "dielectric-dependent hybrid": 4.833, "that hybrid with spin–orbit coupling": 4.808}, "structure_before_relaxing_A": {"symbols": ["O", "O", "O", "O", "O", "O", "O", "O", "O", "O", "O", "O", "Hf", "Ti", "Ti", "Hf", "Sr", "Sr", "Sr", "Sr"], "cell": [[5.524, 0.0, 0.0], [0.0, 5.524, 0.0], [0.0, 0.0, 8.103617]], "positions": [[1.2429, 1.5191, -0.202594], [4.0049, 1.2429, 0.202594], [1.5191, 4.2811, -0.202594], [4.2811, 4.0049, 0.202594], [0.276195, 0.0, 2.025904], [2.485805, 2.762, 2.025904], [1.5191, 1.2429, 4.254402], [4.2811, 1.5191, 3.849215], [1.2429, 4.0049, 4.254402], [4.0049, 4.2811, 3.849215], [-0.276195, 0.0, 6.077713], [3.038195, 2.762, 6.077713], [0.0, 0.0, 0.0], [2.762, 2.762, 0.0], [0.0, 0.0, 4.051808], [2.762, 2.762, 4.051808], [2.762, 0.0, 2.025904], [0.0, 2.762, 2.025904], [2.762, 0.0, 6.077713], [0.0, 2.762, 6.077713]]}, "structure_after_relaxing_A": {"symbols": ["O", "O", "O", "O", "O", "O", "O", "O", "O", "O", "O", "O", "Hf", "Ti", "Ti", "Hf", "Sr", "Sr", "Sr", "Sr"], "cell": [[5.524, 0.0, 0.0], [0.0, 5.524, 0.0], [0.000555, 0.000209, 8.171319]], "positions": [[1.155874, 1.687784, 8.16817], [3.836402, 1.155307, 0.002528], [1.688153, 4.368902, 8.168791], [4.36868, 3.836425, 0.003149], [0.004418, 0.000261, 2.085526], [2.757859, 2.761844, 2.000134], [1.606958, 1.074529, 4.088809], [4.449876, 1.606798, 4.083132], [1.074679, 3.917411, 4.088187], [3.917597, 4.449679, 4.08251], [5.520136, -5.2e-05, 6.085793], [2.766696, 2.762365, 6.171186], [-0.0, 0.0, -0.0], [2.762, 2.762, -0.0], [0.000277, 0.000104, 4.08566], [2.762277, 2.762104, 4.08566], [2.761443, 8.3e-05, 2.042822], [0.000834, 2.762021, 2.042838], [2.763112, 0.000126, 6.128497], [-0.00028, 2.762187, 6.128481]]}}, {"material": "KSbO₃", "is_an_ordered_model_of_an_alloy": false, "strains_along_the_cell_vectors_in_the_plane_percent": [-1.46, -1.46], "principal_strains_in_the_plane_percent": [-1.46, -1.46], "strain_along_the_growth_percent": 0.57, "mean_bonds_A": {"Sb–O": 1.968}, "mean_B_O_B_angles_degrees": {"in the plane": 174.0, "across the plane": 179.7}, "electronic_permittivity_r2scan": 4.64, "share_of_exact_exchange": 0.216, "orbitals_of_the_edges_r2scan": {"valence": {"O 2p": 1.0}, "conduction": {"O 2s": 0.139, "O 2p": 0.501, "Sb 5s": 0.352, "K 4s": 0.006}}, "gap_eV": {"r²SCAN": 0.292, "HSE06": 1.047, "dielectric-dependent hybrid": 1.437, "that hybrid with spin–orbit coupling": 1.436}, "structure_before_relaxing_A": {"symbols": ["O", "O", "O", "O", "O", "O", "O", "O", "O", "O", "O", "O", "Sb", "Sb", "Sb", "Sb", "K", "K", "K", "K"], "cell": [[5.524, 0.0, 0.0], [0.0, 5.524, 0.0], [0.0, 0.0, 7.999412]], "positions": [[1.2429, 1.5191, -0.199962], [4.0049, 1.2429, 0.199962], [1.5191, 4.2811, -0.199962], [4.2811, 4.0049, 0.199962], [0.276232, 0.0, 1.999853], [2.485768, 2.762, 1.999853], [1.5191, 1.2429, 4.199668], [4.2811, 1.5191, 3.799744], [1.2429, 4.0049, 4.199668], [4.0049, 4.2811, 3.799744], [-0.276232, 0.0, 5.999559], [3.038232, 2.762, 5.999559], [0.0, 0.0, 0.0], [2.762, 2.762, 0.0], [0.0, 0.0, 3.999706], [2.762, 2.762, 3.999706], [2.762, 0.0, 1.999853], [0.0, 2.762, 1.999853], [2.762, 0.0, 5.999559], [0.0, 2.762, 5.999559]]}, "structure_after_relaxing_A": {"symbols": ["O", "O", "O", "O", "O", "O", "O", "O", "O", "O", "O", "O", "Sb", "Sb", "Sb", "Sb", "K", "K", "K", "K"], "cell": [[5.524, 0.0, 0.0], [0.0, 5.524, 0.0], [0.0, -0.00082, 7.974141]], "positions": [[1.308418, 1.452748, 7.970635], [4.070418, 1.308431, 0.003506], [1.453582, 4.214748, 7.970635], [4.215582, 4.070431, 0.003506], [0.004821, -0.000205, 1.993535], [2.757179, 2.761795, 1.993535], [1.453582, 1.308021, 3.990576], [4.215582, 1.453158, 3.983565], [1.308418, 4.070021, 3.990576], [4.070418, 4.215158, 3.983565], [5.519179, -0.000615, 5.980606], [2.766821, 2.761385, 5.980606], [0.0, 0.0, -0.0], [2.762, 2.762, -0.0], [0.0, -0.00041, 3.987071], [2.762, 2.76159, 3.987071], [2.76215, -0.000205, 1.993535], [-0.00015, 2.761795, 1.993535], [2.76185, -0.000615, 5.980606], [0.00015, 2.761385, 5.980606]]}}], "superlattice": {"thicknesses_A": {"KSbO₃": 21.9, "SrHf₀.₅Ti₀.₅O₃": 26.6}, "atoms_held": [1, 3, 6, 8, 11, 14, 17, 20, 23, 26, 29, 31, 34, 36, 39, 42, 45, 48, 51, 53, 56, 59, 63, 66, 70, 73, 76, 79, 82, 85, 89, 92, 95, 98, 102, 105, 108, 111, 115, 118], "structure_before_relaxing_A": {"symbols": ["O", "O", "O", "O", "O", "O", "O", "O", "O", "O", "O", "O", "O", "O", "O", "O", "O", "O", "O", "O", "O", "O", "O", "O", "O", "O", "O", "O", "O", "O", "O", "O", "O", "Sb", "Sb", "Sb", "Sb", "Sb", "Sb", "Sb", "Sb", "Sb", "Sb", "Sb", "K", "K", "K", "K", "K", "K", "K", "K", "K", "K", "K", "O", "O", "O", "O", "O", "O", "O", "O", "O", "O", "O", "O", "O", "O", "O", "O", "O", "O", "O", "O", "O", "O", "O", "O", "O", "O", "O", "O", "O", "O", "O", "O", "O", "O", "O", "O", "O", "O", "O", "Hf", "Hf", "Hf", "Ti", "Ti", "Ti", "Ti", "Ti", "Ti", "Ti", "Hf", "Hf", "Hf", "Sr", "Sr", "Sr", "Sr", "Sr", "Sr", "Sr", "Sr", "Sr", "Sr", "Sr", "Sr", "Sr"], "cell": [[5.524, 0.0, 0.0], [0.0, 5.524, 0.0], [0.001804, -0.001576, 48.485674]], "positions": [[1.310222, 1.451992, 48.482168], [1.308418, 1.452748, 7.970635], [1.308418, 1.451928, 15.944776], [4.070418, 1.307611, 7.977647], [4.070418, 1.306791, 15.951788], [1.455386, 4.213992, 48.482168], [1.453582, 4.214748, 7.970635], [1.453582, 4.213928, 15.944776], [4.215582, 4.069611, 7.977647], [4.215582, 4.068791, 15.951788], [0.004821, 5.523795, 1.993535], [0.004821, 5.522975, 9.967676], [0.004821, 5.522155, 17.941817], [2.757179, 2.761795, 1.993535], [2.757179, 2.760975, 9.967676], [2.757179, 2.760155, 17.941817], [1.453582, 1.308021, 3.990576], [1.453582, 1.307201, 11.964717], [1.453582, 1.306381, 19.938858], [4.215582, 1.453158, 3.983565], [4.215582, 1.452338, 11.957706], [4.215582, 1.451518, 19.931847], [1.308418, 4.070021, 3.990576], [1.308418, 4.069201, 11.964717], [1.308418, 4.068381, 19.938858], [4.070418, 4.215158, 3.983565], [4.070418, 4.214338, 11.957706], [4.070418, 4.213518, 19.931847], [5.519179, 5.523385, 5.980606], [5.519179, 5.522565, 13.954747], [2.766821, 2.761385, 5.980606], [2.766821, 2.760565, 13.954747], [2.766821, 2.759745, 21.928888], [0.0, 0.0, -0.0], [5.524, 5.52318, 7.974141], [5.524, 5.52236, 15.948282], [2.762, 2.76118, 7.974141], [2.762, 2.76036, 15.948282], [5.524, 5.52359, 3.987071], [5.524, 5.52277, 11.961212], [5.524, 5.52195, 19.935353], [2.762, 2.76159, 3.987071], [2.762, 2.76077, 11.961212], [2.762, 2.75995, 19.935353], [2.76215, 5.523795, 1.993535], [2.76215, 5.522975, 9.967676], [2.76215, 5.522155, 17.941817], [5.52385, 2.761795, 1.993535], [5.52385, 2.760975, 9.967676], [5.52385, 2.760155, 17.941817], [2.76185, 5.523385, 5.980606], [2.76185, 5.522565, 13.954747], [5.52415, 2.761385, 5.980606], [5.52415, 2.760565, 13.954747], [5.52415, 2.759745, 21.928888], [1.155458, 1.685372, 23.968568], [1.156013, 1.685581, 32.139887], [1.156568, 1.68579, 40.311206], [3.836541, 1.153104, 23.974245], [3.837096, 1.153313, 32.145564], [3.837651, 1.153522, 40.316883], [3.836402, 1.155307, 0.002528], [1.687737, 4.36649, 23.969189], [1.688292, 4.366699, 32.140508], [1.688847, 4.366908, 40.311827], [4.368819, 3.834222, 23.974866], [4.369374, 3.834431, 32.146185], [4.369929, 3.83464, 40.317504], [4.36868, 3.836425, 0.003149], [0.004557, 5.522058, 26.057243], [0.005112, 5.522267, 34.228562], [0.005667, 5.522476, 42.399881], [2.757998, 2.759641, 25.971851], [2.758553, 2.75985, 34.14317], [2.759108, 2.760059, 42.314489], [1.607097, 1.072326, 28.060526], [1.607652, 1.072535, 36.231845], [1.608207, 1.072744, 44.403164], [4.450015, 1.604595, 28.054849], [4.45057, 1.604804, 36.226168], [4.451125, 1.605013, 44.397487], [1.074818, 3.915208, 28.059904], [1.075373, 3.915417, 36.231223], [1.075928, 3.915626, 44.402542], [3.917736, 4.447476, 28.054227], [3.918291, 4.447685, 36.225546], [3.918846, 4.447894, 44.396865], [5.51972, 5.521536, 21.886191], [5.520275, 5.521745, 30.05751], [5.52083, 5.521954, 38.228829], [5.521385, 5.522163, 46.400148], [2.766835, 2.760162, 30.142903], [2.76739, 2.760371, 38.314222], [2.767945, 2.76058, 46.485541], [5.524139, 5.521797, 23.971717], [5.524694, 5.522006, 32.143036], [5.525249, 5.522215, 40.314355], [2.762139, 2.759797, 23.971717], [2.762694, 2.760006, 32.143036], [2.763249, 2.760215, 40.314355], [2.762, 2.762, -0.0], [5.524416, 5.521901, 28.057377], [5.524971, 5.52211, 36.228696], [5.525526, 5.522319, 44.400015], [2.762416, 2.759901, 28.057377], [2.762971, 2.76011, 36.228696], [2.763526, 2.760319, 44.400015], [2.761582, 5.52188, 26.014539], [2.762137, 5.522089, 34.185858], [2.762692, 5.522298, 42.357177], [0.000973, 2.759818, 26.014555], [0.001528, 2.760027, 34.185874], [0.002083, 2.760236, 42.357193], [2.762696, 5.521714, 21.928895], [2.763251, 5.521923, 30.100214], [2.763806, 5.522132, 38.271533], [2.764361, 5.522341, 46.442852], [5.523859, 2.759984, 30.100198], [5.524414, 2.760193, 38.271517], [5.524969, 2.760402, 46.442836]]}, "structure_after_relaxing_A": {"symbols": ["O", "O", "O", "O", "O", "O", "O", "O", "O", "O", "O", "O", "O", "O", "O", "O", "O", "O", "O", "O", "O", "O", "O", "O", "O", "O", "O", "O", "O", "O", "O", "O", "O", "Sb", "Sb", "Sb", "Sb", "Sb", "Sb", "Sb", "Sb", "Sb", "Sb", "Sb", "K", "K", "K", "K", "K", "K", "K", "K", "K", "K", "K", "O", "O", "O", "O", "O", "O", "O", "O", "O", "O", "O", "O", "O", "O", "O", "O", "O", "O", "O", "O", "O", "O", "O", "O", "O", "O", "O", "O", "O", "O", "O", "O", "O", "O", "O", "O", "O", "O", "O", "Hf", "Hf", "Hf", "Ti", "Ti", "Ti", "Ti", "Ti", "Ti", "Ti", "Hf", "Hf", "Hf", "Sr", "Sr", "Sr", "Sr", "Sr", "Sr", "Sr", "Sr", "Sr", "Sr", "Sr", "Sr", "Sr"], "cell": [[5.524, 0.0, 0.0], [0.0, 5.524, 0.0], [0.001804, -0.001576, 48.485674]], "positions": [[1.356748, 1.413352, 48.377147], [1.308418, 1.452748, 7.970635], [1.317765, 1.442865, 15.947404], [4.070418, 1.307611, 7.977647], [4.080965, 1.317343, 15.949071], [1.417939, 4.165633, 48.376071], [1.453582, 4.214748, 7.970635], [1.443238, 4.203713, 15.944445], [4.215582, 4.069611, 7.977647], [4.206591, 4.078141, 15.951991], [0.000751, 5.522275, 1.978366], [0.004821, 5.522975, 9.967676], [0.002339, 5.522445, 17.933347], [2.760613, 2.76081, 1.969172], [2.757179, 2.760975, 9.967676], [2.76006, 2.760553, 17.945889], [1.454837, 1.302022, 3.965612], [1.453582, 1.307201, 11.964717], [1.560344, 1.196722, 19.982837], [4.220403, 1.453741, 3.962949], [4.215582, 1.452338, 11.957706], [4.279622, 1.512344, 19.943033], [1.303144, 4.067686, 3.965716], [1.308418, 4.069201, 11.964717], [1.245069, 4.008811, 19.945601], [4.068787, 4.219292, 3.962882], [4.070418, 4.214338, 11.957706], [3.964293, 4.324163, 19.980737], [5.520887, 5.522958, 5.978554], [5.519179, 5.522565, 13.954747], [2.764823, 2.760895, 5.971508], [2.766821, 2.760565, 13.954747], [2.76355, 2.760198, 21.903005], [-0.000466, -0.001756, -0.008507], [5.524, 5.52318, 7.974141], [5.523978, 5.522544, 15.939351], [2.762, 2.76118, 7.974141], [2.762265, 2.760544, 15.946899], [5.52367, 5.522723, 3.980246], [5.524, 5.52277, 11.961212], [5.524295, 5.522495, 19.918145], [2.761846, 2.760696, 3.965621], [2.762, 2.76077, 11.961212], [2.762303, 2.760483, 19.94763], [2.761759, 5.522296, 1.944654], [2.76215, 5.522975, 9.967676], [2.762226, 5.522439, 17.917182], [5.523582, 2.76065, 1.944646], [5.52385, 2.760975, 9.967676], [5.524212, 2.760568, 17.926272], [2.761775, 5.523097, 5.967947], [2.76185, 5.522565, 13.954747], [5.523991, 2.761071, 5.967899], [5.52415, 2.760565, 13.954747], [5.524454, 2.760595, 22.01939], [1.248119, 1.598731, 24.068205], [1.156013, 1.685581, 32.139887], [1.155012, 1.684816, 40.323018], [3.883957, 1.202134, 23.988018], [3.837096, 1.153313, 32.145564], [3.837867, 1.151237, 40.326926], [4.1071, 1.354002, -0.107309], [1.641309, 4.318856, 23.985887], [1.688292, 4.366699, 32.140508], [1.688404, 4.367949, 40.323266], [4.276979, 3.921973, 24.069944], [4.369374, 3.834431, 32.146185], [4.371716, 3.834281, 40.327196], [4.168103, 4.105892, -0.108491], [0.002353, 5.521949, 26.069681], [0.005112, 5.522267, 34.228562], [0.002858, 5.521014, 42.420006], [2.760761, 2.760561, 25.987067], [2.758553, 2.75985, 34.14317], [2.76083, 2.759625, 42.328249], [1.608464, 1.072099, 28.068877], [1.607652, 1.072535, 36.231845], [1.605149, 1.067508, 44.418753], [4.451212, 1.607065, 28.060234], [4.45057, 1.604804, 36.226168], [4.453974, 1.600781, 44.416991], [1.073982, 3.913674, 28.063389], [1.075373, 3.915417, 36.231223], [1.071469, 3.916532, 44.419573], [3.916184, 4.448927, 28.065866], [3.918291, 4.447685, 36.225546], [3.920878, 4.450021, 44.417841], [5.522885, 5.522645, 21.88105], [5.521589, 5.521961, 30.062493], [5.52083, 5.521954, 38.228829], [5.524345, 5.522062, 46.464544], [2.765954, 2.76008, 30.148918], [2.76739, 2.760371, 38.314222], [2.76408, 2.758209, 46.495798], [5.524464, 5.522405, 23.994836], [5.524694, 5.522006, 32.143036], [5.525147, 5.521639, 40.310965], [2.7623, 2.760522, 24.026069], [2.762694, 2.760006, 32.143036], [2.763432, 2.759693, 40.329052], [2.761373, 2.759763, 0.04128], [5.524261, 5.522434, 28.058269], [5.524971, 5.52211, 36.228696], [5.525586, 5.521049, 44.388801], [2.762528, 2.760468, 28.068442], [2.762971, 2.76011, 36.228696], [2.763147, 2.75904, 44.435167], [2.762125, 5.522529, 26.001956], [2.762137, 5.522089, 34.185858], [2.763529, 5.521186, 42.374198], [0.000649, 2.760566, 26.010826], [0.001528, 2.760027, 34.185874], [0.001712, 2.759266, 42.374218], [2.762704, 5.522702, 22.031895], [2.762773, 5.522558, 30.100122], [2.763806, 5.522132, 38.271533], [2.763025, 5.520055, 46.494423], [5.524148, 2.760439, 30.09925], [5.524414, 2.760193, 38.271517], [5.524461, 2.758101, 46.494457]]}}, "run_times": ["r²SCAN relaxation of a strained layer in the DFT code, 4 runs (20 atoms): 24 to 76 s each on 16 vCPUs (AMD EPYC).", "r²SCAN bands and permittivity of a strained layer in the DFT code, 2 runs (20 atoms): 67 to 134 s each on 16 vCPUs (AMD EPYC).", "r²SCAN, HSE06, dielectric-dependent hybrid and spin–orbit levels of a strained layer in the DFT code, 2 runs (20 atoms): 193 to 241 s each on 16 vCPUs (AMD EPYC, Intel Xeon).", "r²SCAN relaxation of the superlattice (120 atoms): 906 s on 16 vCPUs (Intel Xeon)."]}